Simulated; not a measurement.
{"formula": "Sr2RhAl2", "space_group": "R-3m", "property": "electric field gradients and quadrupole couplings", "method": {"name": "r²SCAN", "program": "dft", "known_error": "In our tests on 74 crystals, none a known magnet or with a U, 83 quadrupole couplings lay typically 10% from the measured ones, but small ones can be far off, and in four salts with nearly degenerate d orbitals Fe's Mössbauer splittings were mostly 1.6 to 3 times too large."}, "notes": ["The gradients are for atoms at rest. Vzz is the tensor's principal value of largest size. A coupling is the size of eQVzz/h, for the isotope's tabulated quadrupole moment Q (Stone, IAEA, INDC(NDS)-0833, 2021).", "The gradients are those of the magnetic state, whose order, uneven filling of the orbitals or slight distortion can give a site a gradient or an asymmetry that the structure's symmetry forbids. Where it makes a site's atoms differ, the largest is given. An NQR line leaves out the hyperfine field of that order, which would split it.", "The remaining notes are on the crystal's structure and ground state.", "r²SCAN can give a metal moments that are too large, or that the real one lacks, and can choose the wrong order."], "caution": "Some of these results are doubtful; see the notes after them.", "values": {"sites": {"Sr": {"Vzz_1e21_V_per_m2": -0.99, "asymmetry": 0.0, "isotope": "87Sr", "quadrupole_coupling_size_MHz": 7.3, "highest_NQR_line_MHz": 1.22}, "Rh": {"Vzz_1e21_V_per_m2": 4.27, "asymmetry": 0.0}, "Al": {"Vzz_1e21_V_per_m2": 3.93, "asymmetry": 0.0, "Vzz_axis": "along c", "isotope": "27Al", "quadrupole_coupling_size_MHz": 13.9, "highest_NQR_line_MHz": 4.18}}}, "structure": {"cell": {"a": 4.287, "c": 28.611}, "sites": [["Sr", "6c", 0, 0, 0.4303], ["Rh", "3a", 0, 0, 0], ["Al", "6c", 0, 0, 0.3156]], "relaxed_in": "r²SCAN", "starting_structure": "a calculated one from the Alexandria database"}, "ground_state": {"method": "r²SCAN", "program": "dft", "energy_above_hull_meV_per_atom": 75, "magnetic_order": "antiferromagnetic"}, "notes_on_the_results": {"notes": ["By Löwdin's projections, Al's p orbital along the axis of Vzz holds 0.74 electrons, and the two across it 0.78 each on average. These counts move charge from anions to cations, so they compare only between sites with like neighbours, and to about 0.03 electron. In our tests an imbalance of under 0.2 electron followed the gradient poorly.", "At Sr and Rh, a coarser mesh of k-points may change the gradient by up to a quarter, or by 0.04 × 10²¹ V/m² where it is small."]}, "run_times": {"this_property": ["r²SCAN single point with electric field gradients, 2 runs (10 atoms, spin-polarised): 22 s (675 k-points) and 45 s (1,600 k-points) on 16 vCPUs (Intel Xeon).", "r²SCAN single point (10 atoms, 361 k-points, spin-polarised): 10 s on 16 vCPUs (AMD EPYC).", "Together these used 21 vCPU-minutes."]}}